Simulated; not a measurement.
{"formula": "Cs2HfCl6", "space_group": "Fm-3m", "property": "spin–orbit splittings at the band edges", "method": {"name": "r²SCAN with spin–orbit coupling", "program": "dft", "known_error": "In our tests on 11 semiconductors with no atom heavier than tellurium, r²SCAN's split-off energies were typically 5% under the measured ones (in Carrier and Wei, arXiv:cond-mat/0403409), while its gaps are usually too narrow, and its spin splittings have had only one test against measurement (Sakano et al., arXiv:1205.3005)."}, "notes": ["The bands, and so the gap, were made self-consistent with spin–orbit coupling, with no atom moved.", "The crystal has an inversion, which with time reversal keeps every level twofold, so no band's spins are split.", "The remaining notes are on the crystal's structure and ground state.", "The gap of a halide in r²SCAN+rVV10 is typically 25 to 35% too narrow, by our tests."], "structure": {"cell": {"a": 10.289}, "sites": [["Cs", "8c", 0.25, 0.25, 0.25], ["Hf", "4a", 0, 0, 0], ["Cl", "24e", 0.2385, 0, 0]], "relaxed_in": "r²SCAN+rVV10", "starting_structure": "a calculated one from the Materials Project"}, "values": {"r²SCAN_gap_without_the_coupling_eV": 4.61, "r²SCAN_gap_with_the_coupling_eV": 4.52, "valence_top_at": "Γ", "conduction_bottom_at": "Γ", "valence_spin_splitting_meV": 0, "valence_spin_splitting_coefficient_α_eV_Å": 0, "conduction_spin_splitting_meV": 0, "conduction_spin_splitting_coefficient_α_eV_Å": 0}, "measured": ["Measured: optical gap 5.6 eV (powder, photoluminescence excitation maximum of the intrinsic 375 nm emission)."], "ground_state": {"method": "r²SCAN+rVV10", "program": "dft", "energy_above_hull_meV_per_atom": 0, "magnetic_order": "none"}, "notes_on_the_results": {"notes": ["Without the coupling, the valence edge at Γ is a threefold level. With it, the second pair of levels there lies under 1 meV lower than the first, and the third 65 meV lower. The closest fit to one threefold level has a split-off energy of 65 meV. That doesn't count as a value, since without the coupling another level lies only 176 meV beyond it, and may be among those pairs.", "Without the coupling, the conduction edge isn't a threefold level that lies clear of the other bands, so it gets no split-off energy."]}, "run_times": {"this_property": ["r²SCAN single point, 2 runs (9 atoms): 5 s (5×5×5 k-mesh) and 8 s (4×4×4 k-mesh) on 4 vCPUs (Intel Xeon).", "r²SCAN single point with band energies, 2 runs (9 atoms, 4×4×4 k-mesh): 8 s (bands at 11 k-points) and 11 s (bands at 21 k-points) on 4 vCPUs (Intel Xeon).", "r²SCAN+SOC single point with band energies (9 atoms, 4×4×4 k-mesh, with a search for the band edges over many further k-points): 8 s on 16 vCPUs (Intel Xeon).", "Together these used 4.3 vCPU-minutes."]}}